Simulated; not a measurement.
{"formula": "HfFeCo2", "space_group": "R-3m", "property": "plasma frequency and Fermi velocity", "method": {"name": "r²SCAN", "program": "The DFT code and BoltzTraP2 26.3.1", "known_error": "In our tests on 28 metals, its plasma frequencies missed the measured ones by 13% in the median and were mostly too high, most of all in the magnets Fe and FeSn, at 1.7 and 2.6 times the measured."}, "notes": ["BoltzTraP2 interpolated the bands from 1030 irreducible k-points. The sums over the Fermi surface are at 300 K, without spin–orbit coupling. The plasma frequency is Drude's, unscreened. All electrons are taken to have one mean free path λ, which isn't calculated. Correlations that make electrons heavier are left out.", "These are the figures of the magnetic order that is given, and can change much with that order.", "The remaining notes are on the crystal's structure and ground state.", "r²SCAN puts the magnetic metals Cr, Fe and Co too low in energy beside many of their compounds, so one that has been made can seem unstable, most of all where that element is among its competing phases.", "r²SCAN can give a metal moments that are too large, or that the real one lacks, and can choose the wrong order."], "structure": {"cell": {"a": 4.904, "c": 23.139}, "sites": [["Hf", "3a", 0, 0, 0], ["Hf", "6c", 0, 0, 0.1412], ["Fe", "3b", 0, 0, 0.5], ["Fe", "6c", 0, 0, 0.3343], ["Co", "18h", 0.1644, 0.8356, 0.2495]], "relaxed_in": "r²SCAN", "starting_structure": "a calculated one from the Alexandria database"}, "values": {"plasma_frequency_eV": 2.68, "rms_fermi_velocity_1e5_m_per_s": 2.05, "resistivity_times_mean_free_path_1e-16_ohm_m2": 17.2, "lowest_plasma_frequency_eV": 2.6, "highest_plasma_frequency_eV": 2.83, "resistivity_times_mean_free_path_along_best_axis_1e-16_ohm_m2": 15.5, "resistivity_times_mean_free_path_along_worst_axis_1e-16_ohm_m2": 18.2, "spin_polarisation_of_current_percent": 36}, "ground_state": {"method": "r²SCAN", "program": "dft", "energy_above_hull_meV_per_atom": 96, "magnetic_order": "ferromagnetic"}, "notes_on_the_results": {"notes": ["The plasma frequency is 2.60 eV in the ab plane and 2.83 along c, with a root mean square of 2.68.", "The resistivity times λ is 18.2 × 10⁻¹⁶ Ω m² in the ab plane and 15.5 along c, with a harmonic mean of 17.2.", "The mean plasma frequency is 2.21 eV for the majority spin and 1.51 eV for the minority spin, which add in squares. In these sums the two spins have 0.20 and 0.67 states per eV and atom, with root-mean-square velocities of 3.50 and 1.32 × 10⁵ m/s. With one relaxation time, the current's spin polarisation is 36%, in favour of the majority spin."]}, "run_times": {"this_property": ["r²SCAN single point with band energies, 10 runs (12 atoms, 675 k-points, spin-polarised): from 33 s (bands at 144 k-points) to 84 s (bands at 343 k-points) on 16 vCPUs, summing to 9.6 min.", "BoltzTraP2, band interpolation and Boltzmann transport, 4 runs (12 atoms, 22 bands): from 6 s (58 irreducible k-points) to 12 s (1,030 irreducible k-points) on 4 vCPUs (Intel Xeon), summing to 31 s.", "Together these used 2.6 vCPU-hours."]}}